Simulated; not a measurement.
{"formula": "MgTiAu2", "space_group": "Fm-3m", "property": "Mössbauer parameters", "of": {"nucleus": "197Au"}, "method": {"name": "r²SCAN", "program": "dft", "known_error": "In our tests on ten salts, and no alloy, its splittings missed the measured ones by 0.4 mm/s on average, and by as much where they were small."}, "notes": ["The parameters are for atoms at rest. They are calculated with harder PAW data than usual. Velocities are for the γ ray of 77.3 keV.", "The line was fitted to shifts from −1.47 to +2.45 mm/s, so one outside that range may be further off.", "The values leave out spin–orbit coupling."], "values": {"sites": {"Au": {"isomer_shift_mm_per_s": null, "quadrupole_splitting_mm_per_s": 0}}}, "structure": {"cell": {"a": 6.494}, "sites": [["Mg", "4a", 0, 0, 0], ["Ti", "4b", 0.5, 0.5, 0.5], ["Au", "8c", 0.25, 0.25, 0.25]], "relaxed_in": "r²SCAN", "starting_structure": "a calculated one from the Alexandria database"}, "ground_state": {"method": "r²SCAN", "program": "dft", "energy_above_hull_meV_per_atom": 42, "magnetic_order": "none"}, "notes_on_the_results": {"notes": ["At Au the isomer shift comes out as +4.86 mm/s.", "By Löwdin's projections, Au's d orbitals hold 9.68 electrons. These counts move charge from anions to cations, so they compare only between sites with like neighbours, and to about 0.03 electron.", "The isomer shift is against a source in Pt, from the density at the nucleus by a straight line that is fitted to the measured shifts of 12 sites. It misses those by nearly a fifth of their range, so the shift isn't given as a value."]}, "run_times": {"this_property": ["r²SCAN single point with electric field gradients, 2 runs (4 atoms, 800 eV cutoff): 20 s (18×18×18 k-mesh) and 38 s (24×24×24 k-mesh) on 4 vCPUs (AMD EPYC).", "r²SCAN single point (4 atoms, 3,456 k-points): 10 s on 4 vCPUs (AMD EPYC).", "Together these used 4.5 vCPU-minutes."]}}